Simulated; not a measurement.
{"formula": "Hf6MoIr5", "space_group": "Cmmm", "property": "orbital make-up of the electronic states", "method": {"name": "r²SCAN, with Löwdin's projections of the states", "program": "our DFT code", "known_error": "In our tests on 61 crystals, our DFT code and VASP agreed within 0.05 eV on a centre and 1 point on a share nine times in ten, but another choice of orbitals often changes a share by 10 to 60% of itself, and typically moves a centre by 0.1 eV, or by 0.3 for an early metal's d and 0.7 for a metal's p."}, "notes": ["Our DFT code projects the states on free atoms' orbitals, made orthogonal by Löwdin's method, and our own script averages over energy, so counts and shares are approximate.", "A shell's centre is the mean energy of the middle 80% of its filled states, over all its element's atoms, and its marks are the means around their 10% and 90% points. Its count includes its share of the bonds, so a formally empty shell has one too.", "Energies are from the Fermi level, and states are counted down to −12 eV, or −17 for Hf 5d and Mo 4d. A shell may have gaps between its marks, so its centre is a mean and needn't be a level. Weight in a distant band can pull a mark far out, and the centre too.", "Densities of states are of both spins, and are converged to about 5%, except beside narrow peaks and in dips. Those at the Fermi level are averaged over about 0.1 eV, so beside a steep edge they take in its tail.", "The rest of the states lies in shells that aren't named, such as most elements' outer s, or in no orbital, as between the atoms. Most metals' empty p shells aren't projected on, so their neighbours' counts and shares take in part of that weight.", "These states are calculated without spin–orbit coupling, which would split Hf 5d and Ir 5d."], "values": {"filled_shells": {"Hf 5d": {"electrons_per_atom": 2.9, "centre_eV": -3.51, "lower_mark_eV": -5.7, "upper_mark_eV": -1.1}, "Mo 4d": {"electrons_per_atom": 5.6, "centre_eV": -2.05, "lower_mark_eV": -4.6, "upper_mark_eV": -1.1}, "Ir 5d": {"electrons_per_atom": 7.9, "centre_eV": -3.73, "lower_mark_eV": -5.3, "upper_mark_eV": -1.9}}, "states_at_the_fermi_level_per_eV_per_atom": 0.51, "mean_states_per_eV_per_atom_in_ranges_from_the_fermi_level": {"−1.5 to 0 eV": 0.49, "−0.3 to 0 eV": 0.5, "0 to 0.3 eV": 0.59, "0 to 1.5 eV": 0.91}, "shares_at_the_fermi_level_percent": {"Ir 5d": 41, "Hf 5d": 39, "Mo 4d": 3, "the rest": 17}, "states_at_the_fermi_level_per_eV_per_atom_of_its_element": {"Hf 5d": 0.4, "Mo 4d": 0.19, "Ir 5d": 0.5}}, "structure": {"cell": {"a": 4.57, "b": 13.717, "c": 6.666}, "sites": [["Hf", "4k", 0, 0, 0.2495], ["Hf", "8n", 0, 0.3334, 0.2506], ["Mo", "2b", 0.5, 0, 0], ["Ir", "2c", 0.5, 0, 0.5], ["Ir", "4i", 0, 0.1681, 0], ["Ir", "4j", 0, 0.1676, 0.5]], "relaxed_in": "r²SCAN", "starting_structure": "a calculated one from the Alexandria database"}, "ground_state": {"method": "r²SCAN", "program": "our DFT code", "energy_above_hull_meV_per_atom": 35, "magnetic_order": "none"}, "notes_on_the_results": {"notes": ["Within 1.5 eV of the Fermi level the density of states, per eV and atom and averaged over about 0.1 eV, is highest (1.17) at the upper end of that range. Within 1.5 eV of the Fermi level it is lowest (0.26) at −0.70 eV."]}, "run_times": {"this_property": ["Our DFT code, r²SCAN single point with density of states (12 atoms, 384 k-points, 2,250-point k-mesh for the density of states): 48 s on 16 vCPUs (AMD EPYC)."]}}